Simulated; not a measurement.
{"formula": "YbCO3", "space_group": "Pmmn", "property": "refractive index and optical absorption", "method": {"name": "r²SCAN by independent particles, moved to HSE06's gap, without excitons, local fields, phonons or spin–orbit coupling", "program": "dft", "known_error": "We have no test on compounds of ytterbium, and in our tests on 54 other crystals with direct gaps over 1.2 eV, it missed the refractive index measured below the gap by 3% on average."}, "notes": ["The onsets share the error of HSE06's gap. In our tests on two compounds of divalent ytterbium, HSE06's gap without spin–orbit coupling was 0.3 and 0.85 eV narrower than the measured one.", "HSE06 puts ytterbium's filled 4f levels too high, so a gap that starts from them is too narrow, and far too narrow with the coupling.", "Coordinates of k are in the reciprocal axes of the conventional cell.", "The remaining notes are on the crystal's structure and ground state.", "r²SCAN binds trivalent Yb too weakly, by about 0.6 eV for each Yb atom beyond its usual error, and divalent YbCl₂ by 0.4, in our tests against measurement.", "r²SCAN puts ytterbium's filled 4f states too high, so the real gap may be much wider than r²SCAN's.", "With spin–orbit coupling a gap in r²SCAN is usually too narrow, so it needn't be nearer the real one than the gap without."], "caution": "Some of these results are doubtful; see the notes after them.", "values": {"refractive_index_at_long_wavelengths": 1.96, "electronic_permittivity": 3.84, "refractive_index_at_589_nm": 2.05, "refractive_index_at_589_nm_by_polarisation": {"along a": 1.96, "along b": 2.1, "along c": 2.09}, "birefringence_at_long_wavelengths": 0.144, "birefringence_at_589_nm": 0.143, "abbe_number": 12, "onset_of_direct_absorption_at_1_per_μm_eV": 3.35, "onset_above_band_gap_eV": 0.05, "onset_of_direct_absorption_at_10_per_μm_eV": 3.49, "direct_absorption_at_589_nm_per_μm": 0, "efficiency_of_an_ideal_solar_cell_0.5_μm_thick_by_direct_absorption_percent": 2.0}, "structure": {"origin_choice": 2, "cell": {"a": 4.848, "b": 5.014, "c": 4.32}, "sites": [["Yb", "2a", 0.25, 0.25, 0.1077], ["C", "2b", 0.25, 0.75, 0.4968], ["O", "2b", 0.25, 0.75, 0.1966], ["O", "4e", 0.25, 0.5263, 0.6408]], "relaxed_in": "r²SCAN", "starting_structure": "a calculated one from the Alexandria database"}, "ground_state": {"method": "r²SCAN", "program": "dft", "energy_above_hull_meV_per_atom": 211, "magnetic_order": "none"}, "notes_on_the_results": {"notes": ["The shift to HSE06's gap, of 2.33 eV, is probably set by d or f levels. It would then be false for the other transitions, and this spectrum far from the real one.", "Every transition is moved up by 2.33 eV, which makes the least direct gap 3.33 eV, as in HSE06. The band gap in HSE06 is 3.29 eV, and without phonons nothing is absorbed between the two.", "The transition across r²SCAN's least direct gap, at the zone-boundary point k = (0.5, 0, 0), is forbidden or nearly so: its Kane energy 2|p|²/m is under 0.01 eV. No transition at that point up to 3.0 eV higher has a mean Kane energy of 1 eV.", "The polarisations' onsets lie close together: their spread, from where one reaches 1 per μm to where all do, is 0.06 eV.", "Up to 10 eV, the mean ε₂, smoothed by 0.1 eV, has peaks of 6.0 at 3.7 eV, 1.3 at 6.1 eV, 1.2 at 7.7 eV and 4.0 at 9.5 eV.", "The shift exceeds the gap that it corrects, so the strength of the absorption near the edge is uncertain. Local fields, which are strong in a molecule or a molecular ion, would lower the index most along its bonds, and can halve the birefringence, though they hardly changed a carbonate's. r²SCAN misplaces the f levels of Yb, so the transitions from or to them are unreliable.", "Spin–orbit coupling, which is left out, narrows the least direct gap by 0.63 eV, and may move the onsets by as much. The Abbe number would be lower, with the edge so near to blue light. A solar cell's efficiency could be far from this one.", "The remaining notes are on the crystal's structure and ground state.", "Another structure of this formula, one built by analogy in space group C2, lies 121 meV per atom below the crystal."]}, "run_times": {"this_property": ["HSE06 single point with band energies (10 atoms, 192 k-points, bands at 2 k-points): 55 s on 16 vCPUs (Intel Xeon).", "r²SCAN single point with independent-particle optics (10 atoms, 300 k-points, 150-point k-mesh for the optics, 82 bands, k·p interpolation between the k-points): 45 s on 4 vCPUs (Intel Xeon).", "r²SCAN single point with independent-particle optics (10 atoms, 300 k-points, 1 k-point for the optics, 23 empty bands): 24 s on 4 vCPUs (Intel Xeon).", "Together these used 19 vCPU-minutes."]}}